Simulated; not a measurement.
{"fragment": "cyclo[C(CHC)CCHCHCH]", "formula": "C7H4", "face": "Ni₂Al₃(10-11)", "about": "Part of a network of reactions for the thermal atomic layer deposition of Ni2Al3 on itself. The slab was cut from the crystal at rev-vdW-DF2's lattice (a = 4.023, c = 4.895 Å), and is 8.5 Å thick, with its lowest 56% of atoms held and Al outermost. In rev-vdW-DF2 it had the lowest surface energy of 27 endings of 9 low-index faces that aren't polar, each in its smallest cell, at chemical potentials midway between those of the film's equilibria with its two neighbouring solids. In rev-vdW-DF2's tests of this slab with Cl, CO and an adatom, a finer k-mesh than the energies' moved an energy of adsorption by up to 0.01 eV (0.9%), a wider cell (where the site was the same) by 0.01 eV (0.9%), and more held layers by 0.04 eV (2.9%), where the percentages are of those energies' mean size.", "method": "Plane-wave PAW DFT. rev-vdW-DF2 made the structures and vibrations, from starts that learned potentials proposed, and r²SCAN+rVV10, optB88-vdW and RPBE are single points on those structures. optB88-vdW is close kin to rev-vdW-DF2, so their agreement shows little, and RPBE has no dispersion, so it binds large fragments too weakly. A star marks what is adsorbed. Each fragment is alone in its cell on a clean face, where a film that grows is crowded and rough. Energies are electronic, with no zero-point energy unless they say so. The slab is Al60Ni30, with its lowest 50 atoms held, in a cell of 1.21 nm² by 27.5 Å, with a dipole correction. Its k-mesh is 2×2 shifted for structures and 3×3 for energies, which are extrapolated from a Gaussian smearing of 0.2 eV. Each energy had a search for lower electronic states. rev-vdW-DF2's also tested for a magnet, and the other methods have spin only where it found one. Free molecules and solids were relaxed in rev-vdW-DF2 too, in cells and meshes of their own, and each method has one cutoff for them and the slab. Atoms count as bonded within 1.22 times the sum of their covalent radii plus 0.1 Å, and hollows of different stacking aren't told apart. Wavenumbers are with the slab held still, so by the reduced mass the stretch of a bond to one of its atoms is too low, by up to about half where that atom is much the lighter.", "search": "The learned potential PET-MAD relaxed 112 starts, which were made by docking it at random sites. It then tried 96 changes to the lowest. Another learned potential relaxed 144 more starts. DFT relaxed 5 of the proposed structures.", "known_errors": ["Against 9 binding energies of H, O and small molecules on Ru, Rh and Ir, derived from measurements, the mean absolute error was 0.33 eV (29% of the mean size) in rev-vdW-DF2, 0.49 (43%) in r²SCAN+rVV10, 0.33 (29%) in optB88-vdW and 0.29 (25%) in RPBE. In rev-vdW-DF2, all of them were too strong. RPBE's error is mostly that of NH₃ and two alkanes, which it binds too weakly or not at all. In rev-vdW-DF2, 7 differences between them of over 0.2 eV (0.61 on average) were 25% off, and 100% had the right sign. So rev-vdW-DF2 missed our pass mark (0.2 eV and 25%, with differences under 50% off and 85% right in sign). Trends between faces are barely tested. No measured case had a halogen, a precursor or a large ligand, or was on Mo or a compound.", "A random 75 early fragments were searched again, about three times as hard and from another seed. In rev-vdW-DF2 that found a state over 0.1 eV lower (3% of a mean formation energy) in 6 of them, by at most 0.8 eV. The larger ones among them had had about 50 to 65 starts on PET-MAD, where later ones have 112."], "first_starts_that_became_something_else_on_PET-MAD": {"[C]1[CH][C]2[CH][CH][CH][C]12*": 5, "cyclo[C(CHC)CCHCHC]* + H*": 2, "cyclo[C(CHC)CCCHCH]* + H*": 1, "[CH]1[CH][C]2[C]3[CH][C]23[CH]1*": 1, "others": 2}, "formation_energy_eV": {"reaction": "7 CH4(g) → cyclo[C(CHC)CCHCHCH]* + 12 H2(g)", "rev-vdW-DF2": 7.39, "r²SCAN+rVV10": 8.38, "optB88-vdW": 7.24, "RPBE": 9.26, "range": "2.02 eV, 25% of their mean size (1.14 eV without RPBE)", "signs": "agree"}, "in_rev-vdW-DF2": {"bonded": "C to 4 Al; C to 1 Al (×2); C to 2 Al", "bonds_to_the_slab_Å": {"C1–Al(s)": [2.02, 2.11, 2.13, 2.22], "C2–Al(s)": [2.31], "C5–Al(s)": [1.97, 2.52], "C6–Al(s)": [2.12]}, "own_bonds_Å": {"C1–C2": 1.45, "C2–C4": 1.43, "C4–C5": 1.43, "C5–C6": 1.46, "C6–C8": 1.46, "C4–C10": 1.44, "C8–C10": 1.38}, "bader_charge_e": -3.49, "bader_charges_e": {"C1": -1.97, "C2": -0.21, "C4": -0.06, "C5": -0.74, "C6": -0.48, "C8": -0.07, "C10": -0.08}, "work_function_eV": {"clean": 3.87, "with_it": 4.01}, "largest_move_of_a_slab_atom_Å": 0.36, "poses_and_their_eV_above_it_on_the_structures_mesh": [["C to 4 Al; C to 1 Al (×2); C to 2 Al", 0.0], ["C to 4 Al; C to 1 Al (×2); C to 2 Al", 0.26], ["C to 4 Al; C to 1 Al", 0.29], ["C to 4 Al; C to 1 Al (×3); C to 2 Al", 0.44]], "structure_Å": "C1 0.00 0.00 0.92; C2 0.88 -0.30 2.03; H3 0.77 -1.24 2.60; C4 1.93 0.60 2.42; C5 1.98 1.92 1.88; C6 3.28 2.46 2.28; H7 3.43 3.52 2.51; C8 3.95 1.43 3.06; H9 4.93 1.55 3.54; C10 3.14 0.31 3.14; H11 3.38 -0.62 3.65; Al(s) 1.66 -0.85 -0.07; Al(s) -1.61 1.10 0.05; Al(s) 0.95 1.87 0.21; Al(s) -0.98 -1.49 -0.03; Al(s) 3.77 2.54 0.22"}, "run_times": ["a search for a fragment's poses with the learned potential PET-MAD (101 atoms): 930 s on 16 vCPUs (Intel Xeon).", "relaxations with a learned potential, and not DFT (101 atoms): 34 s on one shared H100.", "rev-vdW-DF2 relaxation of a slab, 6 runs (90 to 101 atoms): 31 to 510 s each on 16 vCPUs (AMD EPYC, Intel Xeon).", "rev-vdW-DF2 single point on a slab, with a search for lower electronic states, 3 runs (90 to 101 atoms): 22 to 587 s each on 16 vCPUs (AMD EPYC, Intel Xeon).", "r²SCAN+rVV10 single point on a slab, with a search for lower electronic states, 2 runs (90 to 101 atoms): 209 to 326 s each on 16 vCPUs (Intel Xeon).", "optB88-vdW single point on a slab, with a search for lower electronic states, 2 runs (90 to 101 atoms): 82 to 123 s each on 16 vCPUs (AMD EPYC, Intel Xeon).", "RPBE single point on a slab, with a search for lower electronic states, 2 runs (90 to 101 atoms): 88 to 205 s each on 16 vCPUs (Intel Xeon).", "rev-vdW-DF2 force constants of an adsorbate by finite differences in the DFT code, 2 runs (101 atoms): 749 to 890 s each on 16 vCPUs (Intel Xeon)."]}